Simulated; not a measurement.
{"formula": "Mn2B", "space_group": "I4/mcm", "property": "surface energy and work function", "of": {"face": "(1 0 0)", "termination": "half a plane of B, with Mn at 0.83 Å beneath it as cut"}, "method": {"name": "r²SCAN on a slab", "program": "dft"}, "notes": ["The cut leaves half of one plane on each side, and a face that ends in a whole plane can have very different values.", "The cut breaks 46.4 Mn–Mn (2.34 to 2.73 Å) and 37.1 Mn–B (2.17 to 2.19 Å) bonds per nm², for the two new faces together.", "The slab is bare and stoichiometric. A learned potential (PET-OMat) chose its cut and starting positions, from which r²SCAN relaxed it.", "The remaining notes are on the crystal's structure and ground state.", "r²SCAN can give a metal moments that are too large, or that the real one lacks, and can choose the wrong order."], "caution": "Some of these results are doubtful; see the notes after them.", "values": {"surface_energy_J_per_m2": null, "work_function_eV": null}, "structure": {"cell": {"a": 5.097, "c": 4.229}, "sites": [["Mn", "8h", 0.1625, 0.6625, 0], ["B", "4a", 0, 0, 0.25]], "relaxed_in": "r²SCAN", "starting_structure": "a measured one from the Crystallography Open Database", "slab": {"atoms": 48, "thickness_A": 10.2, "surface_cell": {"a": 4.23, "b": 10.19, "gamma": 90.0}}}, "ground_state": {"method": "r²SCAN", "program": "dft", "energy_above_hull_meV_per_atom": 40, "magnetic_order": "ferrimagnetic"}, "notes_on_the_results": {"notes": ["The slab, or the cell that it's set against, may not have kept the crystal's state of spins and orbitals. So its figures are unreliable, and none is given as a value.", "The remaining notes are on the crystal's structure and ground state.", "In its magnetic order, a distortion strains the crystal by up to 1.0% and shifts atoms by up to 0.01 Å, which is averaged out in the structure that is given."], "on_the_method": {"known_error": "None applies, since it gives no value."}}, "run_times": {"this_property": ["The learned potential PET-OMat, first guess at the structure, which DFT may not use (6 atoms): 10 s on 4 vCPUs (AMD EPYC).", "The learned potential PET-OMat, screening and relaxations of candidate slabs, 4 runs (at most 96 atoms): from 35 s (1 face) to 3.3 min (13 faces) on 16 vCPUs (AMD EPYC), summing to 5.4 min.", "r²SCAN relaxation in a fixed cell, with its SCF unconverged, 4 runs (spin-polarised, cell with vacuum): from 3.8 min (18 atoms, 81 k-points) to 87 min (48 atoms, 36 k-points, 8 steps) on 16 vCPUs (AMD EPYC), summing to 1.8 h.", "r²SCAN relaxation in a fixed cell, 3 runs (spin-polarised, cell with vacuum): from 33 min (24 atoms, 81 k-points, 7 steps) to 3.1 h (48 atoms, 36 k-points, 16 steps) on 32 vCPUs (AMD EPYC), summing to 4.2 h.", "r²SCAN relaxation in a fixed cell (18 atoms, 81 k-points, spin-polarised, cell with vacuum, 10 steps): 29 min on 16 vCPUs (AMD EPYC).", "r²SCAN single point, 8 runs (spin-polarised): from 94 s (6 atoms, 3,718 k-points) to 30 min (48 atoms, 78 k-points, cell with vacuum) on 16 vCPUs, summing to 53 min.", "Together these used 187 vCPU-hours.", "These runs were for 4 cuts of its faces together."]}}